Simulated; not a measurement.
{"formula": "SrSnS3", "space_group": "Pnma", "property": "Raman spectrum", "method": {"name": "harmonic modes at Γ, from force constants, Born charges and Raman tensors by perturbation theory in r²SCAN, with Placzek's formula for a powder's areas at 532 nm and 300 K, off resonance", "program": "The DFT code, with our own scripts for the modes, their symmetries and their areas", "known_error": "In our tests on 40 insulators, half of 110 measured Raman lines were met within 1.4%, and nine in ten within 7%; the line of largest area was the one that is measured strongest in 8 of 10 crystals (whose spectra we took from memory), and no efficiency was set against a measured one."}, "notes": ["Strongest means of largest area. Widths aren't calculated, and a narrow line may stand taller.", "Only a few kinds of bond are examined in naming a mode's motion, so it may also stretch others.", "The values leave out spin–orbit coupling.", "The remaining notes are on the crystal's structure and ground state.", "The gap in r²SCAN is typically 20 to 30% too narrow, by our tests."], "caution": "Some of these results are doubtful; see the notes after them.", "values": {"lines_allowed_by_symmetry": 30, "strongest_line_cm-1": 300, "strongest_line_percent_of_area": 37, "strongest_line_efficiency_1e-9_per_cm_per_sr": 7200, "total_efficiency_1e-9_per_cm_per_sr": 19000, "lines": [{"frequency_cm-1": 59, "symmetry": "Ag", "area_percent_of_strongest": 7, "kinetic_energy_and_motion": "Sr 76%, S 18%"}, {"frequency_cm-1": 63, "symmetry": "B1g", "area_percent_of_strongest": "<1", "kinetic_energy_and_motion": "Sr 81%, S 18%"}, {"frequency_cm-1": 67, "symmetry": "Ag", "area_percent_of_strongest": 4, "kinetic_energy_and_motion": "Sn 49%, Sr 35%, S 15%"}, {"frequency_cm-1": 77, "symmetry": "B2g", "area_percent_of_strongest": "<1", "kinetic_energy_and_motion": "Sn 62%, S 21%, Sr 17%"}, {"frequency_cm-1": 79, "symmetry": "B3g", "area_percent_of_strongest": "<1", "kinetic_energy_and_motion": "Sn 88%"}, {"frequency_cm-1": 79, "symmetry": "B1g", "area_percent_of_strongest": 6, "kinetic_energy_and_motion": "Sn 89%"}, {"frequency_cm-1": 95, "symmetry": "B3g", "area_percent_of_strongest": "<1", "kinetic_energy_and_motion": "Sr 96%"}, {"frequency_cm-1": 100, "symmetry": "B2g", "area_percent_of_strongest": "<1", "kinetic_energy_and_motion": "Sr 77%"}, {"frequency_cm-1": 110, "symmetry": "Ag", "area_percent_of_strongest": 25, "kinetic_energy_and_motion": "Sr 50%, Sn 33%, S 17%"}, {"frequency_cm-1": 113, "symmetry": "B2g", "area_percent_of_strongest": "<1", "kinetic_energy_and_motion": "Sr 57%, Sn 31%"}, {"frequency_cm-1": 137, "symmetry": "Ag", "area_percent_of_strongest": 8, "kinetic_energy_and_motion": "Sn 45%, S 28%, Sr 27%"}, {"frequency_cm-1": 147, "symmetry": "B2g", "area_percent_of_strongest": "<1", "kinetic_energy_and_motion": "Sn 40%, Sr 37%, S 23%"}, {"frequency_cm-1": 162, "symmetry": "Ag", "area_percent_of_strongest": 5, "kinetic_energy_and_motion": "S 79%, Sn 16%"}, {"frequency_cm-1": 169, "symmetry": "B3g", "area_percent_of_strongest": 2, "kinetic_energy_and_motion": "S 99%"}, {"frequency_cm-1": 170, "symmetry": "B2g", "area_percent_of_strongest": "<1", "kinetic_energy_and_motion": "S 88%"}, {"frequency_cm-1": 181, "symmetry": "B1g", "area_percent_of_strongest": 1, "kinetic_energy_and_motion": "S 82%, Sr 17%"}, {"frequency_cm-1": 206, "symmetry": "B1g", "area_percent_of_strongest": "<1", "kinetic_energy_and_motion": "S 98%; stretches Sn–S"}, {"frequency_cm-1": 207, "symmetry": "B3g", "area_percent_of_strongest": "<1", "kinetic_energy_and_motion": "S 98%; stretches Sn–S"}, {"frequency_cm-1": 216, "symmetry": "Ag", "area_percent_of_strongest": 5, "kinetic_energy_and_motion": "S 92%"}, {"frequency_cm-1": 230, "symmetry": "B2g", "area_percent_of_strongest": "<1", "kinetic_energy_and_motion": "S 95%"}, {"frequency_cm-1": 248, "symmetry": "Ag", "area_percent_of_strongest": 10, "kinetic_energy_and_motion": "S 85%, Sn 15%; stretches Sn–S"}, {"frequency_cm-1": 259, "symmetry": "B2g", "area_percent_of_strongest": 1, "kinetic_energy_and_motion": "S 84%, Sn 15%; stretches Sn–S"}, {"frequency_cm-1": 265, "symmetry": "B1g", "area_percent_of_strongest": 21, "kinetic_energy_and_motion": "S 93%; stretches Sn–S"}, {"frequency_cm-1": 265, "symmetry": "B3g", "area_percent_of_strongest": "<1", "kinetic_energy_and_motion": "S 93%; stretches Sn–S"}, {"frequency_cm-1": 286, "symmetry": "Ag", "area_percent_of_strongest": 9, "kinetic_energy_and_motion": "S 86%; stretches Sn–S"}, {"frequency_cm-1": 293, "symmetry": "B2g", "area_percent_of_strongest": "<1", "kinetic_energy_and_motion": "S 90%; stretches Sn–S"}, {"frequency_cm-1": 300, "symmetry": "Ag", "area_percent_of_strongest": 100, "kinetic_energy_and_motion": "S 93%; stretches Sn–S"}, {"frequency_cm-1": 302, "symmetry": "B2g", "area_percent_of_strongest": 2, "kinetic_energy_and_motion": "S 94%; stretches Sn–S"}, {"frequency_cm-1": 325, "symmetry": "Ag", "area_percent_of_strongest": 50, "kinetic_energy_and_motion": "S 87%; stretches Sn–S"}, {"frequency_cm-1": 339, "symmetry": "B2g", "area_percent_of_strongest": 8, "kinetic_energy_and_motion": "S 82%, Sn 17%; stretches Sn–S"}], "optical_modes_by_where_symmetry_allows_them": {"Raman": "10Ag + 5B1g + 10B2g + 5B3g", "infrared": "9B1u + 4B2u + 9B3u", "neither Raman nor infrared": "5Au"}, "mean_electronic_permittivity": 7.06}, "structure": {"cell": {"a": 8.336, "b": 3.888, "c": 14.179}, "sites": [["Sr", "4c", 0.0754, 0.25, 0.1769], ["Sn", "4c", 0.3278, 0.25, 0.9422], ["S", "4c", 0.2039, 0.25, 0.785], ["S", "4c", 0.3472, 0.25, 0.5047], ["S", "4c", 0.4737, 0.25, 0.1043]], "relaxed_in": "r²SCAN", "starting_structure": "a calculated one from the Materials Project"}, "ground_state": {"method": "r²SCAN", "program": "dft", "energy_above_hull_meV_per_atom": 4, "magnetic_order": "none"}, "notes_on_the_results": {"notes": ["In the vibration at 300 cm⁻¹, with the largest move of an atom taken as 0.1 Å, the first-order changes of length include −0.04 to +0.08 Å for Sn–S (2.46 to 2.64 Å long, and changing most at 2.59) and −0.05 to +0.01 Å for Sr–S (3.08 to 3.48 Å long, and changing most at 3.22).", "For the three strongest lines, the sites with at least 15% of the kinetic energy are: S2 (63%) and S3 (25%) in the Ag line at 300 cm⁻¹; S1 (74%) in the Ag line at 325 cm⁻¹; Sr (50%) and Sn (33%) in the Ag line at 110 cm⁻¹. An element's sites are numbered in the structure's order.", "With a least direct gap of only 1.41 eV in r²SCAN, the Raman strengths are rough, and in our test a gap of 1.2 eV gave ZnO the wrong strongest line. They grow fast as a gap narrows, so any error in the gap shows in them, and a laser of 2.33 eV that is near the real gap, or above it, gives other strengths, by resonance.", "A separate calculation of its harmonic spectrum, by frozen waves, found no imaginary mode at its own wavevectors."]}, "run_times": {"this_property": ["r²SCAN DFPT Γ-point phonons, permittivity and Born charges with their ground state (20 atoms, 60 k-points, further k-points of its own for the field's response): 1.7 min on 16 vCPUs (AMD EPYC).", "r²SCAN DFPT Raman tensors and χ⁽²⁾ with their ground state (20 atoms, 36 k-points, 150-point k-mesh for the density and further k-points of its own for the field's response): 4.0 min on 16 vCPUs (AMD EPYC).", "Together these used 91 vCPU-minutes."]}}